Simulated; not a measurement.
{"what": "The least recoil energy that knocks Cl off a surface, as in sputtering and in the ion step of plasma atomic layer etching", "surface": "bare Mo(110), then modified (added Cl: 4 in the cell, or 4.8 per nm²)", "kick": "It's given to the Cl atom, along the outward normal.", "series": "Other records change the material, its ending, the modifier, its coverage, the kicked atoms or the angle.", "method": "Born–Oppenheimer molecular dynamics in plane-wave PAW DFT, with r²SCAN in VASP, a cutoff of 400 eV and no dipole correction. It has a shifted 2×2 mesh, Gaussian smearing of 0.2 eV, whose free energy it follows, and the PAW files Cl and Mo.", "search": "The kicked atoms are given one common velocity, and the rest start still, at 0 K. Velocity Verlet moves them on VASP's forces, with no thermostat and a time step that keeps each move under about 0.1 Å. As bonds stretch, the electrons are solved again from spin-polarised starts, and a lower state is taken. A trial near the threshold then goes back to about where that state became the lower. The energy that it still gains is added to the outward motion of the kicked atoms and their ligands. A trial ends once the leading atom has turned back, or has come clear, with whatever it carries, by 2.5 Å more than the covalent radii's sum and at least 4 Å, or by 0.8 Å less once it's over the whole slab and pulled by under 0.2 eV/Å. One that does neither in 1.6 ps or 700 steps, or that nears the slab's next image, counts as not leaving. One that is clear counts as leaving if it has energy to spare. That is its kinetic energy along the normal, less the binding that remains and the numerical drift of the total energy, of which a hot molecule, or one with atoms that weren't kicked, is charged only its rise's share. The binding comes from the slab and the fragment calculated apart, each neutral and as it stands. Kicks are tried until one that takes it off and one that doesn't lie within 6%. That assumes that a stronger kick never does less, which can fail where the atom runs into others or can take them with it. Where that seemed likely, a weaker kick was tried too.", "limits": "This is one site and one direction, and counts only the first flight. What leaves is taken to be neutral, and the electrons stay in their lowest state that was found. Their total spin is free to change, which a real flight may be too quick for, and would then cost more. There are no vibrations, which would spread the threshold, and no spin–orbit coupling, which would lower it for a heavy open-shell atom. It isn't the ion energy at which sputtering begins, since an ion passes on only part of its energy, and that has to be turned outwards.", "check_against_measurements": "Three thresholds in r²SCAN were checked against electron-beam damage. A threshold's largest part is the energy to free an atom, which was checked by 24 elements' cohesive energies, without zero-point or spin–orbit terms. In r²SCAN those are a mean of 0.36 eV (6%) off, and the differences between elements 0.51 eV (25%), of which 94% have the right sign. The three thresholds meet the marks that were set beforehand, but those differences miss theirs, of 20%, so a comparison between elemental solids is rough. Its bonds to other elements weren't checked.", "slab": "Mo₆₀Cl₄, over 84 Å². The slab was cut from the bulk crystal, with 5 atomic layers. The lowest 2 are held at the bulk's places. The modified layer is the lowest, in r²SCAN+rVV10 in our DFT code, of those that learned potentials proposed after 8,439 trial structures. A plasma leaves a layer that is less ordered, and often thicker. Its lattice is r²SCAN+rVV10's, from our DFT code. Its free atoms were relaxed in r²SCAN in VASP, to a largest force of 0.02 eV/Å.", "threshold_in_r²SCAN": {"eV": 4.6, "between_eV": [4.501, 4.749], "found": "where the spare energy vanishes, by interpolation", "the_Cl_leaves_just_above_it_as": "Cl", "ratio_to_the_frozen_removal_energy": 1.03}, "doubts": ["Some of these results are doubtful; see the notes after them."], "the_kicked_atoms": {"about": "In r²SCAN, before the kick. Bonds are judged by distance, up to 1.25 times the covalent radii's sum, but none is counted between a compound's cations, and only one for an H on a non-metal. Bader's charges scatter by about 0.1 e between like atoms.", "kicked_mass_Da": 35.5, "depth_of_the_Cl_under_the_highest_atom_Å": 0.01, "bonds_to_the_rest_Å": {"Cl–Mo": [2.5, 2.58, 2.61]}, "Bader_charges_e": {"the_kicked_Cl": -0.61, "mean_of_the_atoms_that_hold_it": {"Mo": 0.14}}}, "frozen_removal_energy": {"about": "The energy to take the kicked atoms far away with every atom frozen, theirs and the slab's, as single points on the r²SCAN structure. The slab and the free atoms are each neutral, and each the lowest that a few starting spins led to. The other methods start from r²SCAN's electronic states, and only rVV10 has long-range dispersion. Nothing relaxes, so it's more than a desorption energy.", "eV": {"r²SCAN": 4.49, "r²SCAN+rVV10": 4.68, "PBEsol": 4.8, "RPBE": 3.97}, "the_methods": "agree that it costs energy", "spread_eV": 0.83, "spread_%_of_r²SCAN's": 18.5, "moments_in_r²SCAN_μB": {"free Cl": 1, "the slab that is left": 0.0}}, "trials_in_r²SCAN": [{"kick_eV": 4.501, "outcome": "Cl comes clear, but would fall back", "after_fs": 102, "steps_calculated": 35, "highest_rise_Å": 3.05, "kinetic_energy_along_the_normal_eV": 0.6, "binding_that_remains_eV": 0.71, "spare_eV": -0.11, "gained_by_changes_of_spin_state_eV": 0.02, "drift_of_the_total_energy_%_of_the_kick": -0.2}, {"kick_eV": 4.749, "outcome": "Cl leaves", "after_fs": 94, "steps_calculated": 35, "highest_rise_Å": 3.08, "kinetic_energy_along_the_normal_eV": 0.85, "binding_that_remains_eV": 0.71, "spare_eV": 0.15, "gained_by_changes_of_spin_state_eV": 0.02, "drift_of_the_total_energy_%_of_the_kick": -0.1}, {"kick_eV": 6.587, "outcome": "Cl leaves", "after_fs": 64, "steps_calculated": 34, "highest_rise_Å": 3.03, "kinetic_energy_along_the_normal_eV": 2.71, "binding_that_remains_eV": 0.69, "spare_eV": 2.02, "drift_of_the_total_energy_%_of_the_kick": 0.1}], "the_slowest_flight_that_left": {"about": "In r²SCAN, after the kick of 4.749 eV. The rise, the kinetic energy and the pull are along the normal, for the centre of mass of the kicked atoms with any ligands that hung on them, less any that have broken away. Their moment is that within the PAW spheres, which hold only part of it.", "columns": ["fs", "rise_Å", "kinetic_energy_eV", "the_cell's_potential_energy_eV", "pull_back_eV_per_Å", "moment_μB"], "rows": [[10.28, 0.51, 4.11, 0.63, 1.93, 0.0], [22.4, 1.04, 3.04, 1.68, 1.92, 0.0], [36.72, 1.57, 2.11, 2.58, 1.51, 0.0], [50.86, 2.02, 1.53, 3.14, 1.09, 0.0], [71.02, 2.55, 1.08, 3.59, 0.64, 0.0], [94.45, 3.08, 0.85, 3.81, 0.36, 0.33]], "hardest_pull_eV_per_Å": 2.07, "at_a_rise_of_Å": 0.78, "as_Cl_comes_clear": {"angle_from_the_normal_deg": 5, "kinetic_energy_of_its_sideways_motion_eV": 0.01, "kinetic_energy_of_the_slab_eV": 0.08, "largest_move_of_an_atom_of_the_slab_Å": 0.13}}, "least_energy_of_a_particle_that_could_give_the_kick": {"about": "By the kinematics of one elastic head-on collision, from the r²SCAN threshold. They hold only for one direct hit from behind the atom, as by an electron that has crossed a thin foil, and aren't thresholds for a plasma's ions.", "an_ion_eV": {"He": 12.6, "Ne": 4.98, "Ar": 4.62, "Kr": 5.51, "Xe": 6.88}, "an_electron_keV": 69.6}, "tests_of_the_method": {"The frozen removal energy in r²SCAN on a shifted 4×4 mesh": {"eV": 4.49, "difference_eV": -0.01, "difference_%": -0.1}}, "structure": {"about": "In Å, with atoms counted from 0.", "cell": [[10.428, 0.0, 0.0], [-3.792, 8.044, 0.0], [0.0, 0.0, 24.8]], "symbols": ["Mo", "Mo", "Mo", "Mo", "Mo", "Mo", "Mo", "Mo", "Mo", "Mo", "Mo", "Mo", "Mo", "Mo", "Mo", "Mo", "Mo", "Mo", "Mo", "Mo", "Mo", "Mo", "Mo", "Mo", "Mo", "Mo", "Mo", "Mo", "Mo", "Mo", "Mo", "Mo", "Mo", "Mo", "Mo", "Mo", "Mo", "Mo", "Mo", "Mo", "Mo", "Mo", "Mo", "Mo", "Mo", "Mo", "Mo", "Mo", "Mo", "Mo", "Mo", "Mo", "Mo", "Mo", "Mo", "Mo", "Mo", "Mo", "Mo", "Mo", "Cl", "Cl", "Cl", "Cl"], "positions": [[-0.474, 4.692, 2.0], [0.0, 7.373, 2.0], [1.422, 0.67, 2.0], [1.896, 3.352, 2.0], [2.37, 6.033, 2.0], [4.266, 2.011, 2.0], [4.74, 4.692, 2.0], [5.214, 7.373, 2.0], [6.636, 0.67, 2.0], [7.11, 3.352, 2.0], [-2.844, 6.033, 2.0], [-0.948, 2.011, 2.0], [0.948, 5.362, 4.223], [5.214, 0.0, 4.223], [2.844, 1.341, 4.223], [3.318, 4.022, 4.223], [3.792, 6.703, 4.223], [5.688, 2.681, 4.223], [6.162, 5.362, 4.223], [0.0, 0.0, 4.223], [8.058, 1.341, 4.223], [-1.896, 4.022, 4.223], [-1.422, 6.703, 4.223], [0.474, 2.681, 4.223], [2.374, 6.029, 6.446], [6.635, 0.664, 6.447], [4.264, 2.013, 6.443], [4.74, 4.688, 6.448], [5.216, 7.375, 6.446], [7.114, 3.347, 6.445], [-2.848, 6.038, 6.455], [1.425, 0.67, 6.449], [-0.946, 2.01, 6.448], [-0.476, 4.697, 6.45], [-0.003, 7.376, 6.45], [1.892, 3.347, 6.452], [3.771, 6.687, 8.673], [8.053, 1.34, 8.686], [5.715, 2.687, 8.671], [6.18, 5.356, 8.667], [-0.012, 0.008, 8.701], [-1.884, 4.015, 8.684], [-1.441, 6.736, 8.718], [2.85, 1.354, 8.697], [0.483, 2.666, 8.662], [0.947, 5.355, 8.686], [5.201, -0.017, 8.666], [3.323, 4.028, 8.689], [5.245, 7.349, 10.766], [-0.937, 2.057, 10.836], [7.028, 3.428, 10.856], [-2.823, 5.954, 10.823], [1.346, 0.808, 10.949], [-0.486, 4.725, 10.792], [0.052, 7.307, 10.836], [4.25, 1.96, 10.774], [1.875, 3.37, 10.81], [2.346, 6.146, 10.86], [6.717, 0.617, 10.817], [4.751, 4.596, 10.83], [7.73, 1.976, 12.766], [-0.535, 8.779, 12.772], [3.041, 4.684, 12.761], [6.832, 7.333, 12.765]], "held_atoms": [0, 1, 2, 3, 4, 5, 6, 7, 8, 9, 10, 11, 12, 13, 14, 15, 16, 17, 18, 19, 20, 21, 22, 23], "kicked_atoms": [60], "direction_of_the_kick": [0, 0, 1], "moves_of_over_0.2_Å_by_the_end_of_the_trial_at_4.749_eV": {"Cl 60": [-0.06, 0.11, 3.08]}}, "notes_on_the_results": {"doubts": ["At 4.501 eV much binding remained where the trajectory stopped, 0.71 eV (16% of the kick). That usually means that the fragment still shares charge with the slab, which r²SCAN exaggerates. Any further loss to the slab is neglected."]}, "run_times": ["r²SCAN relaxation in VASP (64 atoms): 1,198 s on 32 vCPUs (Intel Xeon).", "single point in VASP (r²SCAN), 7 runs (63 to 64 atoms): 165 to 819 s each on 32 vCPUs (AMD EPYC).", "single points of a free atom or molecule in VASP, in several spin states (r²SCAN) (1 atoms): 31 s on 16 vCPUs (AMD EPYC).", "a leg of a r²SCAN trajectory in VASP, 4 runs (64 atoms): 2,238 to 4,614 s each on 32 vCPUs (AMD EPYC, Intel Xeon).", "single points in VASP (r²SCAN, r²SCAN+rVV10, PBEsol, RPBE), 2 runs (63 to 64 atoms): 333 to 373 s each on 32 vCPUs (AMD EPYC).", "single points of a free atom or molecule in VASP, in several spin states (r²SCAN, r²SCAN+rVV10, PBEsol, RPBE) (1 atoms): 41 s on 16 vCPUs (AMD EPYC).", "r²SCAN single point in VASP, with Bader's charges by critic2 (64 atoms): 226 s on 32 vCPUs (AMD EPYC)."]}